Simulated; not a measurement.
{"formula": "YCoGe2", "space_group": "Cmcm", "property": "optical response and colour of a metal", "method": {"name": "r²SCAN", "program": "dft", "known_error": "In our tests on 21 metals, its reflectance near 633 nm missed the measured one by 4 percentage points in the median, but by 19 to 28 in copper, TiN and AuAl₂, and in an earlier test by 38 in VN."}, "notes": ["The spectrum is that of independent particles, without local fields or spin–orbit coupling. The free electrons' damping isn't calculated, but taken as 0.1 eV. The transitions between bands are smeared by 0.1 eV, and their lifetimes, which would smooth peaks and dips, are left out.", "A reflectance is a flat surface's at normal incidence, and the colour is that of its mirror reflection in daylight. They and ε are means over polarisations. The film is free-standing and has that mean ε, and the sunlight is AM1.5G. The sphere is far smaller than the wavelength, and a value for a range is a mean over photon energy. The dip is the lowest clear local minimum from 390 to 750 nm, and its place is only rough.", "The lowest plasmon is taken as the first energy at which ε₁ rises through zero with an ε₂ under 2, or under 5 if that zero is sharp. The strongest peak of energy loss can lie far higher. Over 8 eV ε₁ often grazes zero, so the plasmon can be many eV wide, and another zero could have counted. Its energy hasn't been tested against measurement.", "The remaining notes are on the crystal's structure and ground state.", "r²SCAN puts the magnetic metals Cr, Fe and Co too low in energy beside many of their compounds, so one that has been made can seem unstable, most of all where that element is among its competing phases."], "structure": {"cell": {"a": 4.137, "b": 16.464, "c": 4.114}, "sites": [["Y", "4c", 0, 0.1101, 0.25], ["Co", "4c", 0, 0.3188, 0.25], ["Ge", "4c", 0, 0.4548, 0.25], ["Ge", "4c", 0, 0.7497, 0.25]], "relaxed_in": "r²SCAN", "starting_structure": "a calculated one from the Materials Project"}, "values": {"unscreened_plasma_energy_of_free_electrons_eV": 4.64, "least_unscreened_plasma_energy_over_polarisations_eV": 2.79, "polarisation_of_plasmon_and_onset": "along c", "lowest_plasmon_eV": 16.76, "interband_onset_eV": null, "reflectance_percent": {"450 nm": 42, "550 nm": 38, "633 nm": 41, "650 nm": 42}, "permittivity_at_633_nm": {"ε1": 2.9, "ε2": 12}, "dip_in_reflectance": {"wavelength_nm": 540, "reflectance_percent": 38}, "interband_ε2": {"0.5 eV": 38, "0.75 eV": 29, "1 eV": 20, "1.25 eV": 16, "1.5 eV": 16, "2 eV": 11, "3 eV": 13, "5 eV": 11}, "colour_CIELAB": {"L*": 69, "a*": 3, "b*": -3, "C*": 4}, "sunlight_absorbed_by_an_opaque_piece_percent": 48, "daylight_through_a_10_nm_film_percent": 36, "width_of_hyperbolic_range_eV": 0.0, "absorption_of_a_small_sphere_in_water_um2_per_um3": {"400 to 700 nm": 15, "700 to 1350 nm": 8.5}, "mean_interband_ε2_from_800_to_2500_nm": 22}, "ground_state": {"method": "r²SCAN", "program": "dft", "energy_above_hull_meV_per_atom": 7, "magnetic_order": "none"}, "notes_on_the_results": {"notes": ["The free electrons' plasma energy is 4.64 eV (5.0 along a, 2.8 along b and 5.7 along c). The plasmon is given for light polarised along c, where the crystal conducts best. That polarisation's ε₁ first rises through zero at 2.03 eV, but with an ε₂ of 9.7 that is too damped to count as a plasmon. The lowest zero that is sharp, or has little loss, is the plasmon at 16.76 eV.", "Up to 8 eV, the mean ε₂ of the transitions between bands has a local peak of 14 at 3.3 eV. For light polarised along c, the ε₂ of the transitions between bands is already over 1 at 0.3 eV, the lowest energy that is looked at, so no onset is given. A clear window, in which it stays under 1 just above the plasmon, is looked for only where the plasmon lies under 5 eV.", "At 633 nm, by axis, ε is 2.4 + 8.1i along a, 7.1 + 16i along b and −0.77 + 10i along c. Depending on the polarisation, it reflects 34% along a, 45% along b and 44% along c, a contrast of 11 points.", "The absorption of a small sphere of it in water has no strong, clear peak between 0.5 and 5 eV, but rises to 42 μm² per μm³ by 5 eV. The sphere's plasmon needs ε₁ near −3.5 and a small ε₂.", "From 3.43 eV to 4.78 eV, ε₁ is negative for one polarisation and positive for another, and that is the widest of several such stretches. But to count as hyperbolic it has to be larger in size than ε₂ in both, and no such range is 0.05 eV wide. Within that stretch it comes nearest at 4.00 eV, where ε is 4.1 + 11i along a, −2.1 + 12i along b and −0.40 + 12i along c."]}, "run_times": {"this_property": ["r²SCAN single point with independent-particle optics (8 atoms, 448 k-points, 62 empty bands): 35 min on 4 vCPUs (AMD EPYC)."]}}